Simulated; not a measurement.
{"formula": "Ti3TeSe6", "space_group": "P-3m1", "property": "magnetic ordering temperature, exchange couplings and magnons", "method": {"name": "r²SCAN linear response, with a classical Monte Carlo", "program": "The DFT code and UppASD 6.0.2"}, "notes": ["The spins are turned slightly, with all the electrons free to relax, and the energy is mapped on E = −Σ J e·e over pairs of unit vectors, so a positive J favours parallel spins.", "The Curie–Weiss temperature is much rougher than an ordering temperature, and can have the wrong sign where couplings compete.", "A coupling's neighbours are the number of such pairs that an atom of its first site has, on average.", "The values leave out spin–orbit coupling."], "caution": "Some of these results are doubtful; see the notes after them.", "values": {"curie_temperature_K": 59, "mean_field_temperature_K": 81, "curie_weiss_temperature_K": 81, "model_keeps_the_order": true, "magnon_bandwidth_meV": 188, "mean_spins_with_what_they_induce_μB": {"Te": 0.32}, "chief_couplings": [{"pair": "Te–Te", "distance_Å": 3.49, "neighbours": 6, "J_meV": 1.58}, {"pair": "Te–Te", "distance_Å": 6.04, "neighbours": 6, "J_meV": 1.32}, {"pair": "Te–Te", "distance_Å": 6.98, "neighbours": 6, "J_meV": 0.13}, {"pair": "Te–Te", "distance_Å": 10.47, "neighbours": 6, "J_meV": 0.6}, {"pair": "Te–Te", "distance_Å": 13.95, "neighbours": 6, "J_meV": -0.22}, {"pair": "Te–Te", "distance_Å": 15.99, "neighbours": 12, "J_meV": 0.36}, {"pair": "Te–Te", "distance_Å": 19.42, "neighbours": 12, "J_meV": -0.26}]}, "structure": {"cell": {"a": 3.489, "c": 22.381}, "sites": [["Ti", "1a", 0, 0, 0], ["Ti", "2c", 0, 0, 0.2745], ["Te", "1b", 0, 0, 0.5], ["Se", "2d", "1/3", "2/3", 0.069], ["Se", "2d", "1/3", "2/3", 0.3436], ["Se", "2d", "1/3", "2/3", 0.7946]], "relaxed_in": "r²SCAN+rVV10", "starting_structure": "a calculated one from the Open Quantum Materials Database"}, "ground_state": {"method": "r²SCAN+rVV10", "program": "dft", "energy_above_hull_meV_per_atom": 88, "magnetic_order": "ferromagnetic", "kind_of_order_is_decided_in_this_method": false}, "notes_on_the_results": {"notes": ["No d or f shell in it has a moment of over 0.25 μB, so the model takes the atoms with the largest moments for its spins. Such moments needn't act as rigid spins, so its temperatures may be far off.", "In this calculation it is a metal.", "All of one atom's couplings add up to: Te +21.0 meV. The model fades them out between 12 and 24 Å, and each sum is of the faded ones, though the chief couplings are given whole.", "In the model this order is stable against every small turn, so no spiral, canting or other order lies lower.", "In one direction its order has next to no stiffness, since its layers or chains are hardly coupled or since couplings cancel, and a lone layer or chain of such spins never quite orders. So the Monte Carlo's figure is only an estimate: the temperature at which the order spreads across the finite sample that was simulated, or across one of its layers. Whether and where the real crystal orders would depend on its anisotropy and on quantum fluctuations, which are left out. In at least one direction its spins are joined only by pairs over 18 Å apart, whose couplings the model mostly or wholly fades out, so the metal's own may be stronger.", "The magnons are from linear spin-wave theory without anisotropy, and some spins twist almost freely, at least in one direction, so no stiffness is given for the long waves. The higher magnons would be broadened by the electrons' spin flips. The model holds these small moments at a fixed size, so its magnons may be far off.", "The response is on a k-mesh of 450 points, with a smearing of 0.1 eV.", "Moments this small change their size as they turn, which the model leaves out, so the temperatures may be wrong by a factor of two or more.", "A metal's distant couplings converge slowly. In our test on 142 metals of up to 16 atoms, by the force theorem, a k-mesh 1.5 times as fine, with the couplings faded out by 36 Å, changed the mean-field temperature by a median 1%. It changed those stiffnesses and magnon speeds that we would give as values by a median 3%, and one in ten by over 14%, and it reversed the order's stability against small turns in 9 of the metals.", "The remaining notes are on the crystal's structure and ground state.", "The magnetic order is undecided, since the lowest states are too close to rank with confidence. DFT often gives a metal weak moments that the real one lacks, so this one's may not be real."]}, "run_times": {"this_property": ["r²SCAN single point (10 atoms, 144 k-points, spin-polarised, light settings): 10 s on 4 vCPUs (AMD EPYC).", "r²SCAN single point with exchange couplings (10 atoms, 450 k-points, spin-polarised): 4.6 min on 8 vCPUs (Intel Xeon).", "UppASD, classical Heisenberg Monte Carlo temperature scan with the model's ground state and spin waves (1 spin and 100 couplings per cell, supercells of some thousands of spins): 3.2 min on 2 vCPUs (AMD EPYC).", "Together these used 44 vCPU-minutes."]}}